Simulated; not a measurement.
{"formula": "Be2SnGeAs4", "space_group": "I-4", "property": "point defect", "of": {"defect": "Li on Be's site", "site": ["Be", "2c", 0, 0.5, 0.25]}, "method": {"name": "r²SCAN supercell at one k-point, searched from several starting structures in PBEsol, corrected for its size, and set against HSE06's band edges", "program": "VASP 6.6.1, with our DFT code for the band edges and the permittivity, and pydefect 0.10.1 for the correction", "known_error": "Twenty-four acceptors' levels were 0.26 eV from measured ones on average, and mostly too deep; formation energies were 0.5 eV off for Schottky and Frenkel pairs, nearly all in halides, and a like calculation of neutral oxygen vacancies was 0.8 eV off."}, "notes": ["Only the nearest neighbours are listed, so longer bonds may be left out.", "The remaining notes are on the crystal's structure and ground state.", "With spin–orbit coupling a gap in r²SCAN is usually too narrow, so it needn't be nearer the real one than the gap without."], "caution": "Some of these results are doubtful; see the notes after them.", "structure": {"cell": {"a": 5.509, "c": 11.079}, "sites": [["Be", "2a", 0, 0, 0], ["Be", "2c", 0, 0.5, 0.25], ["Sn", "2b", 0, 0, 0.5], ["Ge", "2d", 0, 0.5, 0.75], ["As", "8g", 0.21, 0.2363, 0.1298]], "relaxed_in": "r²SCAN", "starting_structure": "a calculated one from the Open Quantum Materials Database"}, "values": {"host_band_gap_eV": 1.3, "stable_charges": [0, -1], "transition_levels": [{"charges": "0/-1", "above_valence_band_eV": 0.03, "below_conduction_band_eV": 1.28, "kind": "shallow acceptor"}], "formation_energy_with_fermi_level_at_valence_band_top_eV": {"0": 0.99, "-1": 1.02}, "formation_energy_with_fermi_level_in_mid_gap_eV": 0.37, "growth_for_these_energies": {"favours_the_defect": "most", "chemical_potentials_from_elements_at_0_K_eV": {"Li": -1.15, "Be": -0.77}, "in_equilibrium_with": ["the phases into which the crystal would decompose, in its place", "solid BeGeAs₂ from the Materials Project", "solid Li₃As₁₁ (structure by analogy)", "solid LiSn₂As₃ from Alexandria", "solid Li₂SnAs₂ (structure by analogy)"]}}, "ground_state": {"method": "r²SCAN", "program": "our DFT code", "energy_above_hull_meV_per_atom": 11, "magnetic_order": "none"}, "notes_on_the_results": {"notes": ["Charges from +1 to −1 were calculated, in a supercell of 48 atoms whose images lie 10.3 Å apart. There, at one mean-value k-point, away from Γ, VASP relaxed seven defect structures with PBEsol, and then, with r²SCAN, the best at each charge that the defect held. A relaxation stops, often at its first step in the second functional, once it is predicted to gain under 4 meV more in the first or 8 meV in the second, and that gain is counted. One that runs out of steps may have up to 50 meV left. The size correction (after Kumagai and Oba) uses a static permittivity of 12.8 to 12.9 by axis. Of two sites it is on the one that is lowest at a charge of −1, by 0.21 eV in PBEsol. Its other charges were started only there, and on another site its levels may differ.", "Aligned by the mean electrostatic potential, HSE06's valence-band top lies 0.19 eV below r²SCAN's, and its conduction-band bottom 0.17 eV above r²SCAN's, whose gap is 0.94 eV with the supercell's settings. These values leave out spin–orbit coupling, which narrows the ground state's gap by 0.10 eV. Unless it is said below, a deep level stays put while those edges move, so its depth changes by that edge's shift.", "The level (0/−1) is shallow: no deeper state of its hole was found by a search that began in PBEsol, and a hydrogen-like model with a calculated band mass of 0.36 free-electron masses binds it by roughly 0.029 eV.", "At a charge of −1, it has 4 As at 2.42 Å, where Be had 4 As at 2.29 Å.", "These energies put the crystal 11 meV per atom above its competing phases of other formulas, which is within the functional's error, so it is taken as level with them, which narrows the chemical potentials' range or fixes them.", "With the Fermi level at the valence-band top, the formation energy is 1.76 eV at a charge of +1. By these runs that charge is never stable, and in a larger cell the defect may not keep it.", "With the Fermi level less than 0.29 eV below the conduction-band bottom its energy is below zero, so it would form until it had pushed the Fermi level back.", "The remaining notes are on the crystal's structure and ground state.", "At its size, the gap in r²SCAN is typically 20 to 40% too narrow, by our tests, and can be under half the real one."]}, "run_times": {"this_property": ["Our DFT code, r²SCAN single point (8 atoms, 4×4×4 k-mesh): 7 s on 4 vCPUs (AMD EPYC).", "Our DFT code, HSE06 single point with band energies (8 atoms, 5×5×5 k-mesh, bands at 2 k-points): 60 s on 16 vCPUs (AMD EPYC).", "Our DFT code, r²SCAN single point with band energies (8 atoms, 128 k-points, bands at 4 k-points): 23 s on 4 vCPUs (Intel Xeon).", "Our DFT code, r²SCAN DFPT Γ-point phonons, permittivity and Born charges with their ground state (8 atoms, 128 k-points, 432-point k-mesh for the density and further k-points of its own for the field's response): 59 s on 16 vCPUs (AMD EPYC).", "pydefect, finite-size charge corrections, 7 runs: 2 to 3 s each on 4 vCPUs (AMD EPYC), summing to 17 s.", "Its runs, timed or not, include those on the perfect crystal, and any on an element, but not those behind its hull of competing phases."]}}